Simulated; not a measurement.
{"formula": "Rb4FeTeCl12", "space_group": "P4/mmm", "property": "band gap", "method": {"name": "HSE06, without phonons or spin–orbit coupling", "program": "dft", "known_error": "In our tests HSE06 and r²SCAN disagreed on which magnets are half-metals, as on Co₂MnSi and Co₂FeSi, and we have no test of one spin's gap against measurement."}, "notes": ["HSE06 exaggerates a metal's splitting of the spins, and can make a half-metal of one that really has no such gap, or no moments.", "The calculation keeps the crystal's symmetry, so it could miss a gap that needs orbitals or charges to order, or atoms to pair.", "The remaining notes are on the crystal's structure and ground state.", "r²SCAN+U+rVV10 can choose the wrong magnetic order, or give one to a crystal that really has none."], "caution": "The crystal's structure or ground state is in some doubt; see the notes after the results.", "structure": {"cell": {"a": 6.992, "c": 10.069}, "sites": [["Rb", "4i", 0, 0.5, 0.2288], ["Fe", "1a", 0, 0, 0], ["Te", "1d", 0.5, 0.5, 0.5], ["Cl", "2g", 0, 0, 0.2382], ["Cl", "2h", 0.5, 0.5, 0.253], ["Cl", "4j", 0.2403, 0.2403, 0], ["Cl", "4k", 0.2497, 0.2497, 0.5]], "relaxed_in": "r²SCAN+U+rVV10 (U = 2.5 eV on Fe)", "starting_structure": "a guess, made by putting other elements into another crystal's structure, and relaxing or resizing it with learned potentials"}, "values": {"band_gap_eV": 0.0, "gap_of_one_spin_eV": 3.21, "sizes_of_the_largest_moments_within_atomic_spheres_μB": {"Fe": 4.09, "Cl": 0.11, "Te": 0.1}}, "ground_state": {"method": "r²SCAN+U+rVV10", "program": "dft", "energy_above_hull_meV_per_atom": 11, "band_gap_eV": 0.0, "band_gap_with_spin_orbit_eV": 0.0, "magnetic_order": "ferromagnetic"}, "notes_on_the_results": {"notes": ["The bands touch, cross or nearly do, so any gap is under 0.05 eV.", "The band edges aren't followed once the gap has closed, so how far the bands overlap or have crossed is unknown.", "It is a half-metal in HSE06: the minority spin has a gap of 3.21 eV, with the Fermi level about 0.3 eV above the gap's lower edge.", "In r²SCAN+U+rVV10 it isn't a half-metal.", "The remaining notes are on the crystal's structure and ground state.", "The crystal comes out as a metal with its U, which suits insulators: a U favours moments, and an order of charges or orbitals that would open a gap can be missed."]}, "run_times": {"this_property": ["HSE06 single point with band energies (18 atoms, 32 k-points, bands at 3 k-points, spin-polarised): 83 s on 16 vCPUs (Intel Xeon).", "HSE06 single point with band energies (18 atoms, 32 k-points, bands at 3 k-points, spin-polarised): 70 s on 32 vCPUs (Intel Xeon).", "PBEsol+U single point, 6 runs (18 atoms, 8 k-points, spin-polarised): 17 to 29 s each on 4 vCPUs (Intel Xeon), summing to 2.4 min.", "PBEsol+U search for the lowest filling of the orbitals (18 atoms, 8 k-points, spin-polarised, light settings): 25 s on 4 vCPUs (Intel Xeon).", "Together these used 71 vCPU-minutes."]}}